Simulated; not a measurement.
{"formula": "AgCu2SbTe4", "space_group": "I-42m", "property": "electron–phonon coupling and superconductivity", "method": {"name": "An attempt at harmonic phonons and their coupling to the electrons by linear response in PBEsol, with spin–orbit coupling, and then at the isotropic Eliashberg equations, with an assumed μ* of 0.13, the conventional value (arXiv:cond-mat/9604124), which we take at the phonons' root mean square energy", "program": "dft"}, "notes": ["The second relaxation and the linear response have no dispersion forces.", "The second relaxation has no spin–orbit coupling.", "It's in PBEsol since we don't run r²SCAN's linear response with spin–orbit coupling.", "The remaining notes are on the crystal's structure and ground state.", "r²SCAN+rVV10 puts Cu's and Ag's filled d levels too high, so such a compound's gap is typically 0.6 to 1.1 eV too narrow, and can close."], "caution": "Some of these results are doubtful; see the notes after them.", "values": {"electron_phonon_coupling_lambda": null, "superconducting_temperature_K": null}, "structure": {"cell": {"a": 6.182, "c": 12.149}, "sites": [["Ag", "2a", 0, 0, 0], ["Cu", "4d", 0, 0.5, 0.25], ["Sb", "2b", 0, 0, 0.5], ["Te", "8i", 0.2465, 0.2465, 0.1418]], "relaxed_in": "r²SCAN+rVV10", "starting_structure": "a calculated one from the Alexandria database"}, "ground_state": {"method": "r²SCAN+rVV10", "program": "dft", "energy_above_hull_meV_per_atom": 43, "magnetic_order": "none"}, "notes_on_the_results": {"notes": ["No value is given. It is a semimetal or a poor metal, with a plasma energy of 1.4 eV in PBEsol, whose few carriers depend too much on the functional and the mesh.", "The run's numbers follow all the same. They may be far off.", "The DFT code relaxed the crystal again in PBEsol, where its volume is 1.2% smaller. Linear response gave its harmonic phonons and their coupling to the electrons, with spin–orbit coupling, on a mesh that stands for a supercell 12 Å wide. The electrons' smearing of 0.4 eV, with which the phonons were calculated, can hide a weak charge-density wave. For the sums over the Fermi surface, the phonons and their coupling were interpolated onto a much denser mesh.", "Coupling: λ = 0.17, with 0.18 states per eV per atom at PBEsol's Fermi level. The phonons that couple have a logarithmic mean of 7.1 meV and a root mean square of 10.5 meV, so λ⟨ω²⟩ = 19 meV². That product goes inversely as the mass of the atoms that move, so it weighs light atoms most, and compares the strength of scattering only between crystals of like masses. The highest phonon is 23.2 meV.", "Phonons under 6.2 meV give half of λ. By wavevector, the 30% of the zone that couples most strongly gives half. The three lowest of the 24 branches give 27%. By the atoms that move, Ag gives 0.03, Cu gives 0.03, Sb gives 0.02 and Te gives 0.09.", "Transition: the isotropic Eliashberg equations give none down to 0.1 K with an assumed repulsion of μ* = 0.13, or even 0.10.", "The coupling makes the electrons 1 + λ = 1.17 times as heavy, and with that their heat capacity over the temperature is γ = 4.06 mJ/(mol K²) per formula unit. The bands alone give a plasma energy of E = 1.4 eV and a Fermi speed of v = 0.35 × 10⁶ m/s, in the mean over directions. With no isotropic transition, no gap, penetration depth or coherence length is given.", "With an eighth of the points on the mesh for the Fermi surface, λ comes out within 1%. The full mesh's density of states is within 3% of the converged one. The phonons' own mesh wasn't refined. The phonons were calculated directly at none of the wavevectors that would double the primitive cell, so an instability there could be missed."], "on_the_method": {"known_error": "In our tests on 11 heavy superconductors it gave 0.4 to 3.4 times the measured transition temperatures, and typically 0.8 times. Those runs had passed the checks that this one failed."}}, "run_times": {"this_property": ["PBEsol single point, 2 runs (8 atoms): 4 s (36 k-points) and 18 s (392 k-points) on 4 vCPUs (Intel Xeon).", "PBEsol relaxation (8 atoms, 200 k-points, 5 steps): 22 s on 4 vCPUs (Intel Xeon).", "PBEsol+SOC DFPT electron–phonon coupling with its ground state, Boltzmann resistivity and Eliashberg equations (8 atoms, 243 k-points, 9-point q-mesh, 4,608-point fine k- and q-mesh): 2.1 h on 60 vCPUs (Intel Xeon).", "Together these used 127 vCPU-hours."]}}